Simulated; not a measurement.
{"material": "amorphous SiO₂/largely crystalline HfO₂ with an oxide layer of 75% Lu and 25% Nb", "family": "dipole layers between amorphous silica and largely crystalline hafnia", "design": {"dopant": "Lu", "codopant": "Nb", "share": 25}, "added_cations_1e14_per_cm2": {"Lu": 5.44, "Nb": 1.81}, "method": "Learned potentials made this structure. NEP89 quenched the two films, and PET-MAD relaxed them, and then, with every mass set to 25 u, melted the middle of the stack at 5000 K, held it at 3200 K for 4.5 ps, cooled it to 1400 K in 9 ps and then to 100 K, and relaxed it. r²SCAN at 500 eV (PAW, Γ point, dipole correction) then relaxed it for up to 12 steps, towards 0.12 eV/Å. Atoms tagged 0 stayed where the potentials put them, and those tagged 2 moved as one body. The undoped stacks' and crystalline oxides' values were calculated beforehand in the DFT code, with the same PAW files. A threshold shift is the vacuum step of a blank, which is the same stack with a layer of HfO₂, less this stack's.", "check_against_measurements": "This method missed its check: for six elements, differences between mean shifts were 0.32 V off, where 0.25 was allowed and predicting no change gives 0.44. That supports a large change's direction, and not its size. The other quantities are unchecked. No measured shift was compared for Lu. No measured shift was compared for Nb.", "limits": "There is no silicon channel, gate metal or fixed charge, and the layer was put at the interface by hand. The potentials have no explicit long-range electrostatics. PET-MAD's energies favour large dipoles more than r²SCAN's do, so it probably exaggerates differences between layers. The slab's free faces can set its gap. The melt's height is fixed by an assumed volume for each oxide, which the added thickness mostly repeats.", "note": "This is one small glass. Its step scatters from glass to glass by 0.6 to 1.2 V, depending on the layer, so only the mean of many is a prediction. A state's shares are as the DFT code divides it among the atoms, and another division would give other shares.", "zero_of_the_shifts": "The blank only adds HfO₂ to HfO₂, which should shift nothing, yet its vacuum step lies 0.26 ± 0.05 V from that of the stack with no layer, for an unknown cause. So the zero of these shifts is unsure by about that much, and those from the blank were mostly more negative than the measured ones. This layer's mean shift is negative from the blank and positive from the stack with no layer, so the calculation doesn't show which way it moves a threshold.", "threshold_shift_of_all_cells_V": {"mean": -0.088, "standard_error": 0.078, "cells": 126, "mean_from_the_stack_with_no_layer": 0.186}, "r2SCAN": {"vacuum_step_hafnia_less_silica_eV": -2.567, "slab_gap_eV": 3.06, "highest_filled_state_shares": {"O": 0.91, "Si": 0.03, "Hf": 0.0, "Lu": 0.06, "Nb": 0.0}, "lowest_empty_state_shares": {"O": 0.33, "Si": 0.01, "Hf": 0.07, "Lu": 0.01, "Nb": 0.57}, "threshold_shift_V": 1.15, "largest_force_left_eV_per_angstrom": 0.109, "dopants": {"Lu": {"effective_coordination_number": 5.1, "oxygen_bond_angstrom": 2.198, "share_of_its_oxygens_on_Si": 0.41, "share_of_its_oxygens_on_Hf": 0.52}, "Nb": {"effective_coordination_number": 4.3, "oxygen_bond_angstrom": 1.904, "share_of_its_oxygens_on_Si": 0.22, "share_of_its_oxygens_on_Hf": 0.33}}, "Si_O_Si_bridges": 40, "oxygens_on_one_Si": 16, "O_O_bonds": 0}, "structure_from_the_learned_potentials": {"cell_angstrom": [10.5, 10.5, 29.0], "elements": "O O O O O O Si O O O O O Si Si O O Si O O Si O O Si Si O O O Si O Si Si O O O O O Si O O O Si O O Si Si Si O Si Si Si Si Si O O Si Si O O O O O Si O O Si O O O O O O O Hf O Hf Hf O Hf Hf Hf O Hf O O O O O O O Hf Hf O Hf Hf O O O O Hf O O O Hf O O O O Hf O O O O O Hf O O O Hf Hf Hf O Hf O O O Hf Hf O O O O O O O O O O Hf Hf O O O Hf O O Lu Lu Lu O O O Nb O Lu O O O Lu O Lu Nb O O O O O", "tags": "1101110100001111010000111111010101100110101000101111100111111001100000012111212122221221212121112122112121121112211121111222212211221222212111221111111111111111111111", "positions_angstrom": [[8.731, 4.24, 10.549], [1.44, 3.4, 12.576], [5.738, 10.232, 6.14], [7.605, 5.508, 12.808], [0.093, 4.502, 18.096], [4.593, 1.709, 10.217], [6.43, 6.566, 7.369], [2.803, 5.443, 13.406], [1.25, 0.537, 7.254], [0.655, 1.933, 5.133], [3.642, 8.702, 6.579], [6.142, 5.999, 8.89], [4.692, 2.905, 11.325], [5.281, 7.044, 9.795], [10.056, 1.334, 8.933], [1.437, 5.555, 11.171], [0.728, 7.141, 7.77], [2.222, 1.912, 9.286], [9.621, 7.134, 5.223], [8.644, 1.46, 8.108], [10.139, 5.967, 7.527], [3.02, 0.403, 5.461], [6.22, 6.336, 12.51], [7.717, 0.859, 12.75], [2.21, 0.006, 12.824], [8.286, 1.994, 11.751], [6.573, 7.902, 12.704], [5.214, 0.09, 19.346], [0.461, 9.756, 5.028], [5.974, 9.058, 11.715], [0.999, 1.764, 8.29], [5.252, 6.255, 11.212], [2.16, 6.698, 7.117], [0.962, 7.411, 9.341], [6.214, 3.43, 11.103], [4.944, 6.432, 6.654], [1.363, 0.512, 5.637], [7.678, 2.335, 9.091], [8.972, 0.246, 13.62], [7.773, 0.113, 7.882], [3.479, 0.876, 9.434], [8.379, 9.39, 5.711], [8.823, 5.365, 16.515], [7.14, 9.61, 6.768], [4.124, 10.233, 6.518], [3.674, 7.267, 7.29], [3.621, 4.134, 11.05], [10.28, 2.947, 6.118], [2.893, 9.531, 11.773], [9.296, 10.307, 15.137], [3.93, 5.914, 14.463], [7.719, 3.013, 10.578], [10.064, 7.098, 11.63], [0.056, 8.493, 7.174], [9.87, 8.713, 5.722], [2.413, 4.567, 12.04], [0.293, 0.048, 15.621], [2.12, 8.097, 11.636], [5.329, 5.687, 13.696], [1.634, 9.532, 19.878], [6.677, 1.334, 13.847], [9.252, 5.818, 6.171], [8.962, 2.128, 6.656], [5.934, 8.485, 10.184], [0.998, 7.161, 10.938], [9.746, 4.379, 5.527], [3.961, 7.389, 8.885], [6.796, 8.162, 7.432], [7.65, 5.815, 6.576], [4.055, 0.388, 8.012], [0.745, 3.134, 7.434], [2.942, 10.102, 10.247], [5.161, 6.68, 22.442], [8.664, 7.004, 20.342], [3.236, 3.336, 16.487], [0.17, 4.666, 15.948], [5.16, 2.796, 23.915], [7.052, 8.408, 19.902], [3.41, 4.092, 23.545], [8.714, 5.81, 18.511], [1.661, 2.797, 23.918], [6.912, 9.343, 23.543], [10.411, 0.313, 22.157], [6.91, 2.842, 21.961], [8.726, 4.286, 19.901], [5.163, 8.048, 23.913], [5.16, 10.488, 23.967], [5.198, 6.939, 20.165], [3.409, 2.841, 21.96], [1.611, 5.868, 18.64], [3.411, 9.342, 23.543], [4.09, 1.956, 15.485], [6.908, 4.092, 23.545], [10.436, 3.068, 19.819], [6.971, 6.741, 15.337], [7.771, 7.648, 18.148], [3.411, 0.314, 22.153], [8.633, 9.643, 20.077], [8.659, 6.678, 22.443], [10.414, 8.093, 21.956], [6.793, 3.708, 15.452], [8.616, 1.775, 20.26], [10.411, 9.34, 23.544], [1.634, 1.754, 20.288], [3.412, 5.565, 22.156], [2.278, 9.353, 16.728], [6.818, 5.014, 18.39], [1.66, 6.678, 22.441], [4.056, 5.037, 15.806], [6.594, 10.123, 18.577], [5.072, 4.121, 19.93], [8.661, 8.047, 23.914], [8.66, 10.489, 23.972], [6.94, 3.252, 19.719], [1.511, 3.181, 15.594], [3.15, 7.285, 18.276], [10.412, 2.84, 21.963], [8.604, 0.652, 18.485], [10.342, 8.508, 19.878], [3.256, 3.145, 19.858], [3.904, 10.06, 18.522], [5.162, 1.429, 22.442], [3.412, 8.092, 21.958], [1.66, 5.238, 23.968], [5.16, 5.238, 23.97], [5.004, 5.834, 18.522], [1.661, 1.428, 22.445], [8.662, 2.798, 23.918], [3.02, 2.148, 18.117], [5.149, 1.537, 20.096], [8.657, 5.238, 23.971], [6.909, 5.564, 22.155], [10.195, 9.688, 18.129], [6.914, 8.093, 21.957], [1.66, 8.047, 23.912], [6.913, 0.316, 22.155], [1.662, 10.488, 23.97], [3.323, 8.465, 19.933], [10.41, 4.092, 23.547], [3.308, 4.673, 18.236], [1.24, 6.223, 16.362], [1.679, 7.018, 20.336], [8.663, 1.43, 22.446], [10.408, 5.565, 22.157], [4.219, 2.389, 12.761], [7.123, 8.556, 16.334], [2.487, 1.829, 13.684], [1.593, 0.477, 18.214], [10.294, 1.795, 18.264], [5.198, 9.421, 20.486], [7.151, 2.147, 18.084], [3.977, 8.578, 16.488], [9.6, 4.742, 14.246], [9.772, 5.076, 12.054], [5.362, 7.515, 17.329], [5.268, 9.772, 15.942], [6.989, 10.284, 11.771], [0.381, 8.388, 16.472], [8.129, 0.311, 16.276], [6.23, 1.626, 15.754], [7.668, 5.158, 14.836], [3.692, 7.466, 14.981], [10.457, 7.132, 18.378], [4.458, 9.312, 12.214], [9.085, 8.662, 15.354], [1.615, 4.335, 20.08]]}, "structure_after_r2SCAN": {"cell_angstrom": [10.5, 10.5, 29.0], "elements": "O O O O O O Si O O O O O Si Si O O Si O O Si O O Si Si O O O Si O Si Si O O O O O Si O O O Si O O Si Si Si O Si Si Si Si Si O O Si Si O O O O O Si O O Si O O O O O O O Hf O Hf Hf O Hf Hf Hf O Hf O O O O O O O Hf Hf O Hf Hf O O O O Hf O O O Hf O O O O Hf O O O O O Hf O O O Hf Hf Hf O Hf O O O Hf Hf O O O O O O O O O O Hf Hf O O O Hf O O Lu Lu Lu O O O Nb O Lu O O O Lu O Lu Nb O O O O O", "tags": "1101110100001111010000111111010101100110101000101111100111111001100000012111212122221221212121112122112121121112211121111222212211221222212111221111111111111111111111", "positions_angstrom": [[8.72, 4.245, 10.499], [1.402, 3.374, 12.476], [5.738, 10.232, 6.14], [7.611, 5.527, 12.711], [-0.056, 4.346, 17.989], [4.619, 1.668, 10.201], [6.43, 6.566, 7.369], [2.873, 5.257, 13.434], [1.25, 0.537, 7.254], [0.655, 1.933, 5.133], [3.642, 8.702, 6.579], [6.142, 5.999, 8.89], [4.71, 2.86, 11.3], [5.272, 7.034, 9.789], [10.054, 1.346, 8.938], [1.521, 5.552, 11.153], [0.728, 7.141, 7.77], [2.227, 1.915, 9.285], [9.621, 7.134, 5.223], [8.644, 1.46, 8.108], [10.139, 5.967, 7.527], [3.02, 0.403, 5.461], [6.2, 6.313, 12.475], [7.779, 0.837, 12.704], [2.178, -0.06, 12.809], [8.32, 1.989, 11.715], [6.478, 7.879, 12.746], [5.024, -0.043, 19.198], [0.461, 9.756, 5.028], [6.001, 9.056, 11.709], [0.999, 1.764, 8.29], [5.197, 6.241, 11.211], [2.16, 6.698, 7.117], [0.96, 7.402, 9.349], [6.229, 3.398, 11.119], [4.944, 6.432, 6.654], [1.363, 0.512, 5.637], [7.66, 2.329, 9.077], [9.062, 0.346, 13.625], [7.773, 0.113, 7.882], [3.474, 0.87, 9.422], [8.379, 9.39, 5.711], [8.708, 5.241, 16.407], [7.14, 9.61, 6.768], [4.124, 10.233, 6.518], [3.674, 7.267, 7.29], [3.65, 4.089, 11.011], [10.28, 2.947, 6.118], [2.919, 9.519, 11.743], [9.273, 10.323, 15.133], [3.988, 5.784, 14.473], [7.725, 3.006, 10.552], [10.153, 7.067, 11.692], [0.056, 8.493, 7.174], [9.87, 8.713, 5.722], [2.444, 4.511, 11.998], [0.228, 0.089, 15.743], [2.218, 8.051, 11.626], [5.395, 5.556, 13.688], [1.436, 9.404, 19.64], [6.673, 1.245, 13.766], [9.252, 5.818, 6.171], [8.962, 2.128, 6.656], [5.96, 8.448, 10.198], [1.058, 7.148, 10.94], [9.746, 4.379, 5.527], [3.961, 7.389, 8.885], [6.796, 8.162, 7.432], [7.65, 5.815, 6.576], [4.055, 0.388, 8.012], [0.745, 3.134, 7.434], [2.913, 10.102, 10.23], [4.955, 6.561, 22.305], [8.457, 6.873, 20.215], [3.117, 3.248, 16.4], [0.031, 4.503, 15.856], [4.954, 2.677, 23.778], [6.843, 8.257, 19.751], [3.204, 3.973, 23.408], [8.539, 5.69, 18.378], [1.455, 2.677, 23.781], [6.706, 9.224, 23.406], [10.205, 0.194, 22.02], [6.704, 2.723, 21.824], [8.556, 4.171, 19.772], [4.957, 7.929, 23.776], [4.954, 10.369, 23.83], [5.006, 6.792, 20.031], [3.203, 2.722, 21.823], [1.438, 5.723, 18.546], [3.205, 9.223, 23.406], [4.013, 1.898, 15.416], [6.702, 3.973, 23.408], [10.258, 2.94, 19.693], [6.948, 6.689, 15.296], [7.672, 7.559, 18.015], [3.205, 0.195, 22.016], [8.421, 9.511, 19.992], [8.453, 6.559, 22.306], [10.208, 7.974, 21.82], [6.727, 3.618, 15.343], [8.412, 1.663, 20.149], [10.205, 9.221, 23.407], [1.432, 1.637, 20.172], [3.206, 5.446, 22.019], [2.122, 9.141, 16.568], [6.646, 4.926, 18.275], [1.454, 6.559, 22.304], [4.107, 4.971, 15.878], [6.421, 10.002, 18.454], [4.879, 3.984, 19.766], [8.455, 7.928, 23.777], [8.454, 10.37, 23.835], [6.761, 3.157, 19.588], [1.43, 3.075, 15.465], [2.989, 7.127, 18.148], [10.206, 2.721, 21.826], [8.412, 0.519, 18.407], [10.137, 8.393, 19.737], [3.051, 2.992, 19.722], [3.746, 9.91, 18.333], [4.956, 1.31, 22.305], [3.206, 7.972, 21.821], [1.454, 5.119, 23.831], [4.954, 5.119, 23.833], [4.808, 5.702, 18.353], [1.455, 1.309, 22.308], [8.456, 2.678, 23.781], [2.783, 2.02, 17.962], [4.922, 1.396, 19.954], [8.451, 5.119, 23.834], [6.703, 5.445, 22.018], [9.941, 9.528, 17.999], [6.708, 7.974, 21.82], [1.454, 7.927, 23.775], [6.707, 0.197, 22.018], [1.456, 10.368, 23.833], [3.117, 8.34, 19.782], [10.204, 3.973, 23.41], [3.102, 4.526, 18.149], [1.107, 6.056, 16.247], [1.493, 6.904, 20.214], [8.457, 1.31, 22.309], [10.202, 5.445, 22.02], [4.193, 2.342, 12.723], [7.039, 8.521, 16.226], [2.434, 1.794, 13.606], [1.334, 0.339, 17.886], [10.078, 1.667, 18.15], [4.989, 9.296, 20.344], [6.951, 2.037, 17.971], [3.894, 8.509, 16.405], [9.492, 4.6, 14.157], [9.828, 5.009, 12.003], [5.249, 7.493, 17.316], [5.162, 9.718, 15.834], [7.13, 10.184, 11.76], [0.24, 8.176, 16.363], [8.029, 0.257, 16.207], [6.151, 1.562, 15.657], [7.563, 5.086, 14.714], [3.718, 7.339, 14.918], [10.299, 6.99, 18.256], [4.497, 9.414, 12.174], [9.034, 8.676, 15.229], [1.428, 4.213, 19.996]]}, "run_times": ["melt and quench of 2 cells with the learned potential PET-MAD, 64 runs (166 atoms): 3,004 to 6,030 s each on 4 vCPUs (AMD EPYC).", "r²SCAN relaxation, 127 runs (166 atoms): 113 to 1,209 s each on 16 vCPUs (AMD EPYC, Intel Xeon).", "HSE06 single point, 4 runs (166 atoms): 428 to 587 s each on 16 vCPUs (AMD EPYC)."]}